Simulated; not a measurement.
{"formula": "PbCuAsS3", "space_group": "Pmn2_1", "property": "relaxed structure and ground state", "method": {"name": "OFR2", "program": "VASP 6.6.1", "in_general": "The crystal is relaxed with density functional theory in VASP, a plane-wave PAW code, using OFR2, a meta-GGA functional that takes the density's Laplacian in place of the orbitals' kinetic energy, with spin. DFT starts from a learned potential's guess (PET-MAD or PET-OMat) where that lies near the starting structure, and from the starting structure too where the guess goes far. A few collinear magnetic orders are tried wherever a moment survives, and the relaxation keeps the starting symmetry unless such an order lowers it. All this is at 0 K, for perfectly ordered crystals, without zero-point energy, spin–orbit coupling, a Hubbard U or long-range dispersion forces. VASP gives the energies, forces and stresses, and our own optimiser moves the atoms and the cell, with the stress corrected for the finite cutoff. In our tests 14 of 17 magnets with up to four atoms gave a result, for 4 to 38 core-hours each, and most larger ones hadn't after three hours on 16 CPUs. Its stress missed its energy's slope by enough to move the volumes of elemental H, Mn and Fe by 4 to 5%, and its forces on Zr were noisy by up to 0.08 eV/Å. Two elements that it doesn't take here converged in it to energies that seem too low by over 0.1 eV per atom, and a compound could do the same.", "caveats": ["Spin–orbit coupling, which is left out, may narrow or close this gap. In our tests on 186 insulators with lead, pooled over methods from PBE and r²SCAN to hybrids and G₀W₀, it took 0.3 eV off the gap in the median, and up to 1.4.", "In our tests this functional took one or more elements, which it isn't run on, to energies that seem too low by over 0.1 eV per atom. A compound could do the same."]}, "values": {"volume_Å3_per_atom": 22.29, "density_g_per_cm3": 5.49, "formation_energy_eV_per_atom": -0.361, "band_gap_eV": 0.87, "least_direct_gap_eV": 0.87, "magnetic_order": "none"}, "structure": {"cell": {"a": 7.578, "b": 8.04, "c": 8.782}, "sites": [["Pb", "2a", 0, 0.0551, 0], ["Pb", "2a", 0, 0.4209, 0.3063], ["Cu", "4b", 0.2396, 0.2229, 0.7361], ["As", "2a", 0, 0.0027, 0.4686], ["As", "2a", 0, 0.5655, 0.8829], ["S", "2a", 0, 0.2527, 0.5883], ["S", "2a", 0, 0.7203, 0.1045], ["S", "4b", 0.2259, 0.0549, 0.3026], ["S", "4b", 0.2298, 0.3934, 0.9464]], "relaxed_in": "OFR2", "starting_structure": "a measured one from the Crystallography Open Database", "before_relaxation": {"space_group": "Pmn2_1", "cell": {"a": 7.634, "b": 8.076, "c": 8.737}, "sites": [["Pb", "2a", 0, 0.0537, 0], ["Pb", "2a", 0, 0.421, 0.3134], ["Cu", "4b", 0.2411, 0.2257, 0.7348], ["As", "2a", 0, 0.0041, 0.4646], ["As", "2a", 0, 0.5632, 0.8809], ["S", "2a", 0, 0.2515, 0.5863], ["S", "2a", 0, 0.722, 0.0997], ["S", "4b", 0.2247, 0.0587, 0.3013], ["S", "4b", 0.2294, 0.3958, 0.9507]]}}, "measured": ["Measured at an unlisted temperature: a = 7.634 Å, b = 8.076 Å and c = 8.737 Å (Edenharter et al., Zeitschrift für Kristallographie 131, 397, 1970; COD 9008199). The relaxed volume is 0.7% smaller. In the measured cell, the relaxed fractional coordinates put every atom within 0.07 Å of its measured place."], "notes_on_the_results": {"notes": ["Relaxed PbCuAsS₃: space group Pmn2_1, 24 atoms in the primitive cell, 22.29 Å³ per atom, 5.49 g/cm³", "Neighbours: Pb1 has 7 S at 2.84 to 3.26 Å and 2 Cu at 3.24 Å. Pb2 has 6 S (3 at 2.82, 1 at 2.99 and 2 at 3.40 Å) [2 more S at 3.62 Å]. Cu has 4 S at 2.24 to 2.33 Å and 1 Pb at 3.24 Å [CuS₄ tetrahedron, angles 103 to 112°]. As1 and As2 have 3 S at 2.27 to 2.31 Å [AsS₃ trigonal pyramid]. S1 has 2 Cu at 2.24 Å, 1 As at 2.27 Å and 1 Pb at 2.82 Å. S2 has 1 As at 2.31 Å, 2 Cu at 2.33 Å and 2 Pb at 2.84 and 2.99 Å. S3 has 1 As at 2.29 Å, 1 Cu at 2.32 Å (As–S–Cu 94°) and 3 Pb (1 at 2.85, 1 at 3.16 and 1 at 3.40 Å). S4 has 1 As at 2.29 Å, 1 Cu at 2.30 Å (As–S–Cu 101°) and 2 Pb at 2.82 and 3.26 Å. The shortest Cu–Cu distance is 3.63 Å, Pb–As 3.65 Å and Pb–Pb 3.99 Å.", "Formation energy: −0.361 eV per atom, from fcc Pb (space group Fm-3m), fcc Cu (space group Fm-3m), grey As (space group R-3m) and orthorhombic S₈ (space group Fddd).", "Magnetism: no moments survive from a start with parallel spins.", "Band gap (OFR2): 0.87 eV, direct, at Γ. Spin–orbit coupling, which is left out, may narrow or close this gap. In our tests on 186 insulators with lead, pooled over methods from PBE and r²SCAN to hybrids and G₀W₀, it took 0.3 eV off the gap in the median, and up to 1.4."]}, "run_times": {"this_calculation": ["The learned potential PET-MAD, first guess at the structure, which DFT may not use (24 atoms): 19 s on 4 vCPUs (AMD EPYC).", "VASP, OFR2 single point (24 atoms, 8 k-points, spin-polarised, light settings): 17 min on 4 vCPUs (AMD EPYC).", "VASP, OFR2 single point, 2 runs (24 atoms): 9.7 min (54 k-points) and 13 min (64 k-points) on 16 vCPUs (AMD EPYC).", "The learned potential PET-OMat, finite-difference Hessian to precondition DFT's relaxation (24 atoms): 20 s on 4 vCPUs (Intel Xeon).", "VASP, OFR2 relaxation (24 atoms, 3×3×3 k-mesh, 4 steps): 21 min on 16 vCPUs (AMD EPYC).", "VASP, OFR2 single point with band energies (24 atoms, 54 k-points, bands at 79 k-points): 29 min on 16 vCPUs (AMD EPYC).", "Together these used 21 vCPU-hours."]}}